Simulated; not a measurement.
{"reaction": "WCl3(NH2)3 → WCl2(NH2)3 + Cl", "what": "Loss of Cl from triamidotrichlorotungsten as a radical, in the gas", "ligands": {"NH2": "amido"}, "about": "Each species is calculated as one uncharged molecule in vacuum, in its lowest form found, whatever its form in a real solid, liquid or vapour. Molecules are chosen to fill series, and some have never been made.", "series": ["Loss of Cl from WCl3Z3 as a radical, in the gas", "Loss of Cl from WClₙ(NH2)₆₋ₙ as a radical, in the gas"], "method": {"program": "The DFT code, in Gaussian basis sets, with all electrons and scalar relativity (X2C).", "structures": "Shapes, conformers and spins were searched with the learned potential OrbMol-v2. The lowest few of each spin were then relaxed in PBE0-D3(BJ), which also gave the harmonic vibrations. That used x2c-TZVPPall on C and H, and the energies' basis on other atoms.", "energies": "Single points on those structures, each with a search for lower electronic states, in x2c-TZVPPall (quadruple zeta from K on) with added diffuse functions, and with no counterpoise correction. Open shells are unrestricted, and so is a singlet where that lowers it. Each species has the spin that is lowest in ωB97M-V, which is the main method. ωB97M(2) is a double hybrid. Its second-order term can fail badly for a partly filled d shell, above all in the first row.", "CCSD(T)": "On restricted Hartree–Fock orbitals, in x2c-TZVPPall, plus MP2's change on going to x2c-QZVPPall with added diffuse functions. Hf to Hg instead have cc-pwCVTZ-PP and cc-pwCVQZ-PP, with core potentials. The valence is correlated, with any shells just under it, and the rest is frozen. It isn't extrapolated to a complete basis.", "thermal_terms": "An ideal gas at 1 bar, of rigid rotors with PBE0-D3(BJ)'s unscaled harmonic vibrations. The entropy of modes under about 100 cm⁻¹ is damped by Grimme's formula. Only one conformer counts, so entropies and free energies of floppy molecules are rough. All the methods share these terms, and the spin–orbit shift.", "charges_and_bond_orders": "Intrinsic charges and spin populations come from the DFT code's own form of intrinsic atomic orbitals, and bond orders are Wiberg–Mayer indices in similar orbitals.", "spin_orbit_coupling": "Its shift is that of self-consistent two-component PBE0, in a triple-zeta basis with spin–orbit core potentials on heavy atoms. A light degenerate radical has its first-order lowering instead, and a free F, Cl or Br atom has its hydride's shift plus that lowering (an atom's from the DFT code's built-in PBE atom)."}, "check_against_measurements": "On 30 measured transition metals' bond enthalpies (nearly all to F, Cl or methyl, and none of them to Zr or Hf), ωB97M-V is off by a mean of 18 kJ/mol (4.8%), and passes the marks that were set beforehand. Its changes between like molecules are 23% off, and 47 of the 49 clear ones have the right sign. The other methods' mean errors are PBE0-D3(BJ) 3.7%, r²SCAN-D4 6.2%, ωB97M(2) 5.3%, CCSD(T) 3.8% on 25. CCSD(T)'s leaves out 1 case with a free Cu atom or opposed spins, withheld by a rule made after this check showed that such values can be far off.", "check_of_the_search": "Of 139 random reactions that were searched again, with 2.5 times the effort and other random starts, 0 of 263 species and 2 of 32 saddles came out over 4 kJ/mol lower. The largest fall in a barrier was 41 kJ/mol (13%). The reaction enthalpies moved by a mean of 0.1 kJ/mol (0.04%). That leaves out 1 whose repeat hadn't ended.", "products_less_reactants": {"enthalpy_at_298_K_kJ_per_mol": {"ωB97M-V": 210.1, "PBE0-D3(BJ)": 230.9, "r²SCAN-D4": 254.2, "ωB97M(2)": 235.3, "CCSD(T)": 231.7}, "agreement": "The 5 values agree on its sign. They span 44 kJ/mol, or 21% of ωB97M-V's.", "its_parts_kJ_per_mol": {"ωB97M-V electronic energy": 220.1, "spin–orbit shift": -5.2, "PBE0-D3(BJ) zero-point energy": -8.1, "heating to 298 K": 3.3}, "PBE0-D3(BJ)_entropy_at_298_K_J_per_mol_K": 144, "ωB97M-V_Gibbs_energy_at_1_bar_kJ_per_mol": {"298 K": 167, "500 K": 138, "700 K": 108}, "D3(BJ)_dispersion's_part_of_PBE0's_value_kJ_per_mol": 11.7}, "the_broken_bond_in_PBE0-D3(BJ)": {"ligand": "Cl", "distances_Å": {"W–Cl": 2.35}, "bond_order": 0.74, "relaxed_force_constant_N_per_m": 177, "ligand's_intrinsic_charge_e": -0.39, "ligand's_Bader_charge_e": -0.57, "electronic_energy_to_part_the_unrelaxed_fragments_kJ_per_mol": 400, "their_relaxation_afterwards_kJ_per_mol": {"the rest": -159, "the ligand": 0}}, "ceilings_on_the_rate": {"method": "A rough ceiling, as no path was searched: the equilibrium constant, times the rate at which the two products would rejoin if every collision of hard spheres 5 Å across did so, and at most kT/h. A barrier to rejoining, a change of spin or the need to line up makes the real rate lower, perhaps by powers of ten. It's the forward rate alone, in the high-pressure limit, so a small molecule at a reactor's pressure can be far slower, and a surface far faster. The rates aren't checked against measurements, and an error of 10 kJ/mol changes one 8-fold at 300 °C. The methods share their entropies, whose error can be tenfold too, and isn't in the spread.", "200 °C": {"log10_of_the_rate_per_s": {"ωB97M-V": -5.8, "PBE0-D3(BJ)": -8.1, "r²SCAN-D4": -10.7, "ωB97M(2)": -8.6, "CCSD(T)": -8.2}, "spread_across_methods_in_powers_of_ten": 4.9, "in_ωB97M-V": {"set_by": "the products' parting", "ΔH_kJ_per_mol": 211, "log10_of_the_prefactor_of_exp(−ΔH/RT)_per_s": 17.5}}, "300 °C": {"log10_of_the_rate_per_s": {"ωB97M-V": -1.8, "PBE0-D3(BJ)": -3.7, "r²SCAN-D4": -5.8, "ωB97M(2)": -4.1, "CCSD(T)": -3.7}, "spread_across_methods_in_powers_of_ten": 4.0, "in_ωB97M-V": {"set_by": "the products' parting", "ΔH_kJ_per_mol": 211, "log10_of_the_prefactor_of_exp(−ΔH/RT)_per_s": 17.4}}, "400 °C": {"log10_of_the_rate_per_s": {"ωB97M-V": 1.1, "PBE0-D3(BJ)": -0.6, "r²SCAN-D4": -2.4, "ωB97M(2)": -0.9, "CCSD(T)": -0.6}, "spread_across_methods_in_powers_of_ten": 3.4, "in_ωB97M-V": {"set_by": "the products' parting", "ΔH_kJ_per_mol": 211, "log10_of_the_prefactor_of_exp(−ΔH/RT)_per_s": 17.4}}}, "species": [{"species": "WCl3(NH2)3", "name": "triamidotrichlorotungsten", "formula": "H6Cl3N3W", "spin": "singlet", "starts_relaxed": {"by the learned potential": 32, "by DFT, until clearly higher": 2}, "in_PBE0-D3(BJ)": {"bonds_to_the_centre": [{"ligand": "Cl", "count": 3, "distances_Å": {"W–Cl": 2.35}, "bond_order": 0.74, "relaxed_force_constant_N_per_m": 177, "ligand's_intrinsic_charge_e": -0.39}, {"ligand": "NH2", "count": 3, "distances_Å": {"W–N": 1.935}, "bond_order": 1.14, "relaxed_force_constant_N_per_m": 400, "ligand's_intrinsic_charge_e": -0.13}], "angles_degrees": {"Cl–W–Cl": [89], "Cl–W–N": [81, 102, 165], "N–W–N": [89, 90]}, "centre's_charge_e": {"intrinsic": 1.57, "Bader": 2.75}, "dipole_moment_D": 7.38, "highest_filled_level_eV": -8.02, "orbital_gap_eV": 4.73, "zero_point_energy_kJ_per_mol": 222.3, "entropy_at_298_K_J_per_mol_K": 424, "strongest_harmonic_infrared_bands_[cm⁻¹,km/mol]": [[332, 84], [687, 297], [719, 88], [1539, 227], [3567, 203]], "atoms_Å": "W 0.000 0.000 0.000; Cl -1.440 1.650 -0.854; Cl 0.624 -0.543 -2.200; Cl 1.730 1.589 0.060; N 1.284 -1.000 1.046; H 1.161 -1.965 1.315; H 2.128 -0.593 1.420; N -1.052 -1.609 -0.217; H -0.947 -2.235 -1.002; H -1.727 -1.935 0.458; N -0.978 0.405 1.620; H -1.806 0.983 1.633; H -0.746 0.030 2.527"}}, {"species": "WCl2(NH2)3", "name": "triamidodichlorotungsten", "formula": "H6Cl2N3W", "spin": "doublet", "⟨S²⟩_in_ωB97M-V": 0.755, "starts_relaxed": {"by the learned potential": 32, "by DFT, until clearly higher": 3}, "in_PBE0-D3(BJ)": {"bonds_to_the_centre": [{"ligand": "Cl", "count": 2, "distances_Å": {"W–Cl": 2.337}, "bond_order": 0.75, "relaxed_force_constant_N_per_m": 194, "ligand's_intrinsic_charge_e": -0.43}, {"ligand": "NH2", "count": 1, "distances_Å": {"W–N": 1.899}, "bond_order": 1.2, "relaxed_force_constant_N_per_m": 446, "ligand's_intrinsic_charge_e": -0.15}, {"ligand": "NH2", "count": 2, "distances_Å": {"W–N": 1.933}, "bond_order": 1.07, "relaxed_force_constant_N_per_m": 390, "ligand's_intrinsic_charge_e": -0.24}], "angles_degrees": {"Cl–W–Cl": [158], "Cl–W–N": [85, 86, 101], "N–W–N": [114, 132]}, "centre's_charge_e": {"intrinsic": 1.49, "Bader": 2.46}, "centre's_intrinsic_spin_population": 0.95, "dipole_moment_D": 1.83, "highest_filled_level_eV": -5.95, "orbital_gap_eV": 3.67, "zero_point_energy_kJ_per_mol": 214.2, "entropy_at_298_K_J_per_mol_K": 403, "strongest_harmonic_infrared_bands_[cm⁻¹,km/mol]": [[527, 138], [588, 140], [738, 114], [1549, 115], [3576, 132]], "atoms_Å": "W 0.000 0.000 0.000; Cl 0.356 -2.270 0.424; Cl -1.193 1.992 -0.267; N 1.774 0.592 -0.327; H 2.396 0.934 0.391; H 2.207 0.601 -1.239; N -0.532 0.107 1.855; H -1.106 0.859 2.210; H -0.539 -0.699 2.464; N -0.932 -0.595 -1.586; H -1.603 -0.015 -2.069; H -1.036 -1.574 -1.816"}}, {"species": "Cl", "name": "chlorine atom", "formula": "Cl", "smiles": "[Cl]", "spin": "doublet", "⟨S²⟩_in_ωB97M-V": 0.752}], "run_times": ["search over shapes, conformers and spins, with the learned potential OrbMol-v2, 2 runs (12 to 13 atoms): 60 to 100 s each on 4 vCPUs (AMD EPYC, Intel Xeon).", "PBE0-D3(BJ) relaxations and vibrations, in the DFT code, 2 runs (12 to 13 atoms): 392 to 1,012 s each on 8 vCPUs (AMD EPYC).", "single points in four functionals, with PBE0's charges and bond orders, in the DFT code, 2 runs (12 to 13 atoms): 130 to 166 s each on 8 vCPUs (AMD EPYC).", "PBE0-D3(BJ) relaxations and vibrations, in the DFT code (1 atoms): 5 s on 4 vCPUs (Intel Xeon).", "single points in four functionals, with PBE0's charges and bond orders, in the DFT code (1 atoms): 7 s on 4 vCPUs (Intel Xeon).", "PBE0 single points without and with spin–orbit coupling, in the DFT code (13 atoms): 16 s on 8 vCPUs (AMD EPYC).", "CCSD(T) in a triple-zeta basis, and MP2 in a quadruple-zeta one, in the DFT code (13 atoms): 370 s on 16 vCPUs (AMD EPYC).", "PBE0 single points without and with spin–orbit coupling, in the DFT code, 2 runs (2 to 12 atoms): 3 to 76 s each on 4 vCPUs (AMD EPYC).", "CCSD(T) in a triple-zeta basis, and MP2 in a quadruple-zeta one, in the DFT code, in which at least one calculation stopped for want of memory (12 atoms): 136 s on 16 vCPUs (AMD EPYC).", "CCSD(T) in a triple-zeta basis, and MP2 in a quadruple-zeta one, in the DFT code (12 atoms): 513 s on 32 vCPUs (AMD EPYC).", "CCSD(T) in a triple-zeta basis, and MP2 in a quadruple-zeta one, in the DFT code (1 atoms): 4 s on 4 vCPUs (AMD EPYC).", "PBE0-D3(BJ) single points of the two unrelaxed fragments, in the DFT code (12 atoms): 37 s on 4 vCPUs (AMD EPYC)."]}